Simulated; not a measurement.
{"formula": "C", "space_group": "Fd-3m", "property": "the elastic constants, and the bulk, shear and Young's moduli", "method": {"name": "small strains, starting from the crystal as relaxed in OFR2", "program": "VASP 6.6.1", "run_in": "OFR2", "as_run": ["VASP strained the relaxed crystal, in OFR2."], "in_general": "The cell is strained slightly along each independent direction, its atoms are relaxed, and the elastic constants are read from the stresses, in the ground state's own method and magnetic order. The moduli are Hill's means for a dense polycrystal at 0 K. They say how a perfect crystal gives at first, and nothing of when it yields or breaks. Our DFT code, VASP or ABINIT gives the forces and stresses, and our own scripts fit the constants to them. Outside our DFT code they also relax the atoms, and they correct VASP's stress for its cutoff."}, "notes": ["VASP strained the relaxed crystal, in OFR2."], "values": {"bulk_modulus_in_GPa": 433, "shear_modulus_in_GPa": 515, "Young's_modulus_in_GPa": 1107}, "structure": {"origin_choice": 2, "cell": {"a": 3.574}, "sites": [["C", "8a", 0.125, 0.125, 0.125]], "relaxed_in": "OFR2", "starting_structure": "a measured one from the Crystallography Open Database"}, "notes_on_the_results": {"notes": ["Elastic constants in GPa (atoms relaxed under strains of about 1%): C₁₁ = 1046, C₁₂ = 126, C₄₄ = 556.", "A polycrystal, by Hill's mean: bulk modulus 433 GPa, shear modulus 515 GPa, Young's modulus 1107 GPa, Poisson's ratio 0.07."]}, "run_times": {"this_calculation": ["The learned potential PET-OMat, finite-difference Hessian to precondition DFT's relaxation, 2 runs (2 atoms): 11 to 12 s each on 4 vCPUs (Intel Xeon).", "VASP, OFR2 relaxation in a fixed cell for the elastic constants, 2 runs (2 atoms, 12×12×12 k-mesh): 32 s (2 steps) and 46 s (3 steps) on 4 vCPUs (AMD EPYC).", "Together these used 6.7 vCPU-minutes."]}}